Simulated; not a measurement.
{"formula": "Y5Ir4Au", "space_group": "P4/mmm", "property": "electric field gradients and quadrupole couplings", "method": {"name": "r²SCAN", "program": "dft", "known_error": "These runs use the DFT code's usual PAW data, as the ground state did."}, "notes": ["The gradients are for atoms at rest. Vzz is the tensor's principal value of largest size. A coupling is the size of eQVzz/h, for the isotope's tabulated quadrupole moment Q (Stone, IAEA, INDC(NDS)-0833, 2021). A site's number counts its element's sites in the structure's order.", "Spin–orbit coupling is left out, which can move the gradients at and beside Ir and Au. In our tests it moved some heavy elements' by next to nothing, and Bi's in Bi₂Se₃ by over half.", "The gradients are those of the magnetic state, whose order, uneven filling of the orbitals or slight distortion can give a site a gradient or an asymmetry that the structure's symmetry forbids. Where it makes a site's atoms differ, the largest is given. An NQR line leaves out the hyperfine field of that order, which would split it."], "caution": "The crystal's structure or ground state is in some doubt; see the notes after the results.", "values": {"sites": {"Y1": {"Vzz_1e21_V_per_m2": -0.65, "asymmetry": 0.0}, "Y2": {"Vzz_1e21_V_per_m2": -0.86, "asymmetry": 0.0}, "Y3": {"Vzz_1e21_V_per_m2": -1.51, "asymmetry": 0.0}, "Ir1": {"Vzz_1e21_V_per_m2": 0.41, "asymmetry": 0.0, "isotope": "191Ir", "quadrupole_coupling_size_MHz": 8.02, "highest_NQR_line_MHz": 4.01}, "Ir2": {"Vzz_1e21_V_per_m2": null}, "Au": {"Vzz_1e21_V_per_m2": 5.4, "asymmetry": 0.0, "Vzz_axis": "along c", "isotope": "197Au", "quadrupole_coupling_size_MHz": 71.4, "highest_NQR_line_MHz": 35.7}}}, "structure": {"cell": {"a": 3.411, "c": 17.678}, "sites": [["Y", "1a", 0, 0, 0], ["Y", "2g", 0, 0, 0.1943], ["Y", "2g", 0, 0, 0.389], ["Ir", "2h", 0.5, 0.5, 0.0976], ["Ir", "2h", 0.5, 0.5, 0.2941], ["Au", "1d", 0.5, 0.5, 0.5]], "relaxed_in": "r²SCAN", "starting_structure": "a calculated one from the Alexandria database"}, "ground_state": {"method": "r²SCAN", "program": "dft", "energy_above_hull_meV_per_atom": 0, "magnetic_order": "antiferromagnetic", "kind_of_order_is_decided_in_this_method": false}, "notes_on_the_results": {"notes": ["In 10²¹ V/m², Vzz comes out as +0.46 (asymmetry 0.00) at Ir2. That isn't given as a value, since it changes much with the k-points.", "By Löwdin's projections in the DFT code, Au's d orbitals hold 9.63 electrons, and dxy + dx²−y² − (dxz + dyz)/2 − dz² is 0.00, with z along the axis of Vzz. These counts move charge from anions to cations, so they compare only between sites with like neighbours, and to about 0.03 electron. A positive imbalance makes Vzz more positive, but uneven p orbitals, which aren't counted, often outweigh it.", "The gradient at Au is less sure than the known error says. Those of linear gold(I) were 11 to 38% too small, and those of square-planar gold(III) up to 1.9 mm/s off, most of all where the measured one is near zero.", "The gradient at Ir1 is less sure than the known error says.", "At Y1, Y2, Y3 and Ir1, a coarser mesh of k-points may change the gradient by up to a quarter, or by 0.04 × 10²¹ V/m² where it is small.", "The remaining notes are on the crystal's structure and ground state.", "The magnetic order is undecided, since the lowest states are too close to rank with confidence. DFT often gives a metal weak moments that the real one lacks, so this one's may not be real."]}, "run_times": {"this_property": ["r²SCAN single point with electric field gradients (10 atoms, 1,944 k-points, spin-polarised): 3.2 min on 16 vCPUs (Intel Xeon).", "r²SCAN single point with electric field gradients on a coarser k-mesh as a check (10 atoms, 900 k-points, spin-polarised): 4.2 min on 4 vCPUs (Intel Xeon).", "r²SCAN single point (10 atoms, 400 k-points, spin-polarised): 5.6 min on 4 vCPUs (Intel Xeon).", "Together these used 90 vCPU-minutes."]}}